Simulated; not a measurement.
{"formula": "Fr(O2)4", "space_group": "Immm", "property": "relaxed structure and formation energy", "method": {"name": "r²SCAN", "program": "dft", "known_error": "On oxides and halides in our tests, it missed measured formation enthalpies by 0.07 eV per atom and volumes by 1% on average."}, "notes": ["DFT took every step of the relaxation. No distortion of lower symmetry was looked for, except any that an order of spins or orbitals brings, so the crystal may be unstable against one.", "The values with spin–orbit coupling rest on a further run, with no atom moved and the spins started along c. All the others leave it out.", "The hull is built from a list of measured and predicted phases of these elements, in the same method. Most of those were relaxed by a learned potential and then loosely by DFT, which in a few left the potential's cell as it was.", "A label such as O1 counts that element's sites, in the structure's order.", "The formation energy is relative to bcc Fr (a calculated form, as the solid has never been made) and O₂ molecules.", "Nearly all the compounds of Fr from which the hull is built are copies of like elements' compounds, so a missing competing phase is likelier than usual.", "Francium has no stable isotope, so this crystal is radioactive.", "Where the moments lie on non-metals, the gap in r²SCAN can be far narrower than a hybrid functional's.", "r²SCAN can choose the wrong magnetic order, or give one to a crystal that really has none."], "caution": "Some of these results are doubtful; see the notes after them.", "values": {"formation_energy_eV_per_atom": -0.337, "energy_above_hull_meV_per_atom": 0, "band_gap_eV": 0.41, "gap_is_direct": false, "least_direct_gap_eV": 0.71, "density_g_per_cm3": 3.87, "volume_Å3_per_atom": 16.72, "magnetic_order": "ferrimagnetic", "kind_of_order_is_decided_in_this_method": false, "net_moment_μB_per_formula_unit": 1.0, "formation_energy_with_spin_orbit_eV_per_atom": -0.337, "band_gap_with_spin_orbit_eV": 0.41, "dimensions_of_bonding": 3, "is_polar": false, "nearest_neighbours_Å": {"O–O": 1.22, "Fr–O": 3.35}, "neighbours": {"Fr": "24 O at 3.35 to 3.72 Å [4 more O at 4.45 Å]", "O1": "1 O at 1.24 Å and 3 Fr (2 at 3.51 and 1 at 3.56 Å)", "O2": "1 O at 1.22 Å and 3 Fr (1 at 3.35 and 2 at 3.72 Å)"}, "lowest_mixture_of_other_formulas": [{"formula": "Fr4(O2)9", "space_group": "P2_1/c", "share_of_atoms": 0.611, "formation_energy_eV_per_atom": -0.512, "structure_is_by_analogy": true}, {"formula": "O2", "space_group": "C2/m", "share_of_atoms": 0.389, "formation_energy_eV_per_atom": -0.028, "structure_is_from": "the Materials Project"}], "energy_above_that_mixture_meV_per_atom": -13}, "structure": {"cell": {"a": 6.439, "b": 6.63, "c": 7.05}, "sites": [["Fr", "2a", 0, 0, 0], ["O", "8l", 0, 0.3108, 0.4117], ["O", "8m", 0.2559, 0, 0.4134]], "relaxed_in": "r²SCAN", "before_relaxation": {"source": "a guess, made by putting other elements into another crystal's structure, with its cell estimated from like compounds, by learned potentials and a fit to DFT's volumes", "space_group": "C2", "cell": {"a": 9.259, "b": 6.539, "c": 6.096, "beta": 130.92}, "sites": [["Fr", "2a", 0, 0, 0], ["O", "4c", 0.0618, 0.4991, 0.8226], ["O", "4c", 0.0872, 0.7371, 0.6036], ["O", "4c", 0.0884, 0.2583, 0.5966], ["O", "4c", 0.1135, 0.4916, 0.3759]]}}, "notes_on_the_results": {"notes": ["A second start reached a lower form with another magnetic state, so the kind of order isn't decided.", "The crystal's relaxation began in space group C2 with 9 atoms in the primitive cell, and ended within 0.03 Å of the higher symmetry of space group Immm.", "Started from a learned potential's guess instead, DFT relaxes the crystal into another form, with space group Immm and 16.54 Å³ per atom, which is 4 meV per atom lower. That form is antiferromagnetic, with moments of up to 0.52 μB within atomic spheres.", "Another structure of this formula, one built by analogy with a form of LiO₈, in space group Cm, lies 1 meV per atom above the crystal, which counts as a tie, and its volume is about 6% larger.", "The magnetic order is undecided, since the lowest states are too close to rank with confidence.", "The gap depends on the order: in r²SCAN and on the same k-points, another state, with opposed spins and no net moment, has a gap that is 0.12 eV narrower.", "The band gap runs from the top of the valence bands at the zone-boundary point k = (0, 0, 1) in the majority spin to the bottom of the conduction bands at a point near k = (0, 0.16, 0) in the other. The least direct gap within one spin lies at Γ. Here k is in the reciprocal axes of the conventional cell."]}, "run_times": {"relaxation_and_ground_state": ["The learned potential PET-MAD, first guess at the structure, which DFT may not use (9 atoms): 12 s on 4 vCPUs (AMD EPYC).", "r²SCAN single point, 32 runs: from 7 s (9 atoms, 96 k-points, light settings) to 4.7 min (9 atoms, 150 k-points, spin-polarised, light settings) on 4 vCPUs (Intel Xeon), summing to 34 min.", "r²SCAN single point, 23 runs (spin-polarised): from 10 s (18 atoms, 48 k-points, light settings) to 4.8 min (18 atoms, 75 k-points, light settings) on 16 vCPUs, summing to 19 min.", "r²SCAN relaxation, 27 runs (spin-polarised): from 26 s (9 atoms, 256 k-points, 2 steps) to 44 min (18 atoms, 147 k-points, 29 steps) on 16 vCPUs, summing to 2.7 h.", "r²SCAN relaxation, unconverged, 3 runs (spin-polarised): from 8.0 min (18 atoms, 60 k-points, 31 steps) to 24 min (9 atoms, 256 k-points, 30 steps) on 16 vCPUs (Intel Xeon), summing to 52 min.", "r²SCAN single point with band energies, 3 runs (9 atoms, spin-polarised): from 32 s (96 k-points, bands at 20 k-points) to 82 s (294 k-points, bands at 44 k-points) on 16 vCPUs (Intel Xeon), summing to 3.1 min.", "r²SCAN+SOC single point with band energies (9 atoms, 96 k-points, bands at 20 k-points): 1.7 min on 16 vCPUs (Intel Xeon).", "Together these used 66 vCPU-hours."]}}